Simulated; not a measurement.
{"formula": "Sb", "space_group": "R-3m", "property": "sound speeds, the Debye temperature, and rough estimates of the thermal conductivity", "method": {"name": "Christoffel's equation for sound, starting from the crystal as relaxed in PBE", "program": "dft", "run_in": "PBE", "by_quantity": ["Debye temperature, longitudinal speed of sound, transverse speed of sound: PBE, from the elastic constants"], "in_general": "The elastic constants, from strained cells in the ground state's own method, give the speeds and the Debye temperature. Cahill's model gives the conductivity of a glass, and Slack's formula a rough one for the crystal, with no scattering calculated and the anharmonicity guessed from Poisson's ratio. In our test on 51 measured crystals, with r²SCAN's elastic constants, Slack's was typically off by a factor of 2.6, either way. The ground state's own program gives the stresses. Our own scripts fit the elastic constants to them, and apply the published formulas.", "caveats": ["PBE has no long-range dispersion forces, so any speed that rests on contacts between neutral layers, chains or molecules is unsure."]}, "notes": ["PBE has no long-range dispersion forces, so any speed that rests on contacts between neutral layers, chains or molecules is unsure."], "structure": {"cell": {"a": 4.375, "c": 11.536}, "sites": [["Sb", "6c", 0, 0, 0.2328]], "relaxed_in": "PBE", "starting_structure": "a measured one from the Crystallography Open Database"}, "values": {"longitudinal_sound_speed_of_a_polycrystal_in_km/s": 3.22, "shear_sound_speed_of_a_polycrystal_in_km/s": 1.93, "Debye_mean_of_the_sound_speeds_in_km/s": 2.04, "highest_sound_speed_in_any_direction_in_km/s": 4.06, "lowest_sound_speed_in_any_direction_in_km/s": 1.48, "acoustic_impedance_of_a_polycrystal_in_MRayl": 20.4, "Debye_temperature_from_the_elastic_constants_in_K": 191, "least_lattice_thermal_conductivity_at_300_K_by_Cahill's_model_in_W/(m_K)": 0.38, "lattice_thermal_conductivity_at_300_K_by_Slack's_formula_in_W/(m_K)": null}, "notes_on_the_results": {"notes": ["Sound, from the elastic constants by the DFT code's PBE: in a polycrystal 3.22 km/s lengthwise and 1.93 in shear, from a bulk modulus of 34.2 GPa, a shear modulus of 23.7 GPa and a density of 6.34 g/cm³. Its acoustic impedance is 20.4 MRayl.", "The three waves' speeds in km/s are 3.75, 2.73 and 1.48 along a; 2.36, 2.10 and 2.10 along c. Over all directions they range from 1.48 to 4.06.", "Debye temperature: 191 K, from a mean speed of 2.04 km/s, which is over the single crystal's directions and weights the slowest waves most.", "Cahill's model gives 0.38 W/(m K) at 300 K for the conductivity that its lattice would have as a glass, which is roughly the least that it could have.", "In PBE it is a metal, whose electrons carry and scatter heat, so Slack's estimate is left out."]}, "run_times": {"this_calculation": ["PBE relaxation in a fixed cell for the elastic constants, 4 runs (2 atoms, 19×19×19 k-mesh): from 24 s (4 steps) to 93 s (5 steps) on 16 vCPUs, summing to 2.9 min."]}}